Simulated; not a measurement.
{"property": "energy of a planar fault", "host": "CdTe", "host_structure": "zinc-blende", "fault": "coherent twin boundary on (1 1 1)", "condition": "+3% of normal strain", "series": ["The coherent twin boundary on (1 1 1) in zinc-blende CdTe, by normal strain"], "definition": "The energy is the excess over the perfect crystal, for each unit of the fault's area. The twin is a rotated one, which keeps the crystal's polarity. The strain lies along the normal, with the plane's lattice held. Every functional's energy is at r²SCAN's constant normal stress, and counts the work done against that, which is most of the strain's effect, so their agreement on it says little.", "method": "r²SCAN, with plane waves and PAW, in a periodic cell of 36 atoms with no vacuum, and two boundaries in its 70 Å. The stacking defines the structure, so none was searched for. The atoms and the cell relaxed along the normal, keeping the threefold symmetry. The plane waves faded out smoothly about a cutoff of 390 eV, with Gaussian smearing of 0.01 eV, and energies are taken to zero width. It was relaxed on 6×6×1 k-points, and its energy is on 10×10×1. The DFT code's search for lower electronic states ran on each final structure, and included magnetic ones. HSE06, PBEsol and LDA repeated it as single points on r²SCAN's structures, at 300, 300 and 300 eV. The structures were scaled by 0.990 for PBEsol and 0.977 for LDA, which brings the pure host to that functional's own volume. HSE06 took the coarser mesh, and its energies add r²SCAN's change from that to the finer one. TASK gave band edges alone. There is no spin–orbit coupling, and no vibration or temperature. Neighbours are listed out to 3.46 Å, or to 1.22 times the nearest one's distance if that is more.", "known_errors": "Against measured intrinsic, I2 and single Shockley faults in 20 semiconductors, the median error was 10% (6 mJ/m²) in r²SCAN, 11% in HSE06, 18% in PBEsol and 29% in LDA. r²SCAN missed by a factor of 1.7 to 4.6 in ZnO, where it was low, and in GaN, InN, BeO, ZnS and ZnSe, where it was high. Other stackings' energies weren't checked. Cells half as long again moved 14 faults' energies by 1.2 mJ/m² (0.5%) on average, and at most by 9 (2.5%). The effect of strain or of carriers hasn't been checked against measurements.", "fault_energy_mJ_per_m2": {"r2SCAN": 3.2, "HSE06": 3.4, "PBEsol": 4.6, "LDA": 5.7}, "agreement": "The methods agree on the sign. They span 2.5, or 59% of their mean size.", "band_edges": {"about": "These are one-electron levels of the repeated cell, with no exciton. Each shift is from the perfect crystal's edge, aligned by the atoms' potentials midway between faults, and a narrowing over the gap means that the bands overlap. r²SCAN looked for the edges at the crystal's valleys and along lines of the plane's zone, and the other functionals took its best k-points, which are in the cell's first two reciprocal vectors. A share is a level's within 4 Å of a fault's middle, where 22% of the atoms lie. A level that the fault binds weakly or repels depends on the faults' spacing, and on the field that their steps of potential leave between them. A shift away from the gap comes from the repetition, and a lone fault has none. Against 12 measured falls of an exciton's energy at stacking faults, HSE06's narrowing had a median error of 23% (0.03 eV). It was within 15% for six of seven faults in 4H-SiC and 78% too large for the (4,1) fault, and 31 to 52% too small in GaN, ZnO and GaAs. Other boundaries' levels weren't checked. Cells half as long again moved five narrowings by 0.02 eV (14%) on average, and more than doubled 3C-SiC's, which is polar.", "HSE06": {"perfect_gap_eV": 1.355, "narrowing_eV": -0.002, "last_filled_level": {"shift_eV": 0.002, "share_near_a_fault": 0.24, "k_in_the_plane": [0.0, 0.0]}, "first_empty_level": {"shift_eV": 0.004, "share_near_a_fault": 0.21, "k_in_the_plane": [0.0, 0.0]}}, "r2SCAN": {"perfect_gap_eV": 1.021, "narrowing_eV": -0.003, "last_filled_level": {"shift_eV": 0.002, "share_near_a_fault": 0.24, "k_in_the_plane": [0.0, 0.0]}, "first_empty_level": {"shift_eV": 0.005, "share_near_a_fault": 0.21, "k_in_the_plane": [0.0, 0.0]}}, "TASK": {"perfect_gap_eV": 1.828, "narrowing_eV": -0.003, "last_filled_level": {"shift_eV": 0.002, "share_near_a_fault": 0.24, "k_in_the_plane": [0.0, 0.0]}, "first_empty_level": {"shift_eV": 0.005, "share_near_a_fault": 0.21, "k_in_the_plane": [0.0, 0.0]}}, "agreement_on_the_narrowing": "Every method is within 0.01 of zero."}, "rise_in_an_electron's_potential_energy_across_the_fault_towards_the_cation_face_eV": {"r2SCAN": 0.006, "HSE06": 0.007, "PBEsol": 0.003, "LDA": 0.0}, "at_the_fault_r2SCAN": {"energy_for_each_cell_of_the_plane_meV": 3.8, "area_of_that_cell_ang2": 18.62, "on_the_coarser_mesh_mJ_per_m2": 3.1, "expansion_along_the_normal_ang": 0.007, "layers_by_cubic_or_hexagonal_stacking": "cccchcccccccchcccc", "nearest_inequivalent_atoms": [{"element": "Cd", "height_ang": -5.35, "stacking": "cubic", "neighbours_ang": "3 Te at 2.863, 1 Te at 2.884", "bader_charge_e": 0.63}, {"element": "Te", "height_ang": -2.46, "stacking": "cubic", "neighbours_ang": "3 Cd at 2.864, 1 Cd at 2.884", "bader_charge_e": -0.63}, {"element": "Cd", "height_ang": -1.44, "stacking": "hexagonal", "neighbours_ang": "3 Te at 2.864, 1 Te at 2.889", "bader_charge_e": 0.63}, {"element": "Te", "height_ang": 1.44, "stacking": "hexagonal", "neighbours_ang": "3 Cd at 2.863, 1 Cd at 2.889", "bader_charge_e": -0.63}, {"element": "Cd", "height_ang": 2.46, "stacking": "cubic", "neighbours_ang": "3 Te at 2.863, 1 Te at 2.884", "bader_charge_e": 0.63}, {"element": "Te", "height_ang": 5.34, "stacking": "cubic", "neighbours_ang": "3 Cd at 2.863, 1 Cd at 2.884", "bader_charge_e": -0.63}]}, "perfect_crystal_r2SCAN": {"space_group": "F-43m (216)", "unstrained_cell_to_which_the_indices_refer": {"a_ang": 6.558, "b_ang": 6.558, "c_ang": 6.558, "alpha": 90.0, "beta": 90.0, "gamma": 90.0}, "bulk_modulus_at_fixed_shape_and_sites_GPa": 40, "unstrained_gap_eV": 1.17, "stress_xx_yy_zz_GPa_tension_positive": [0.7, 0.7, 1.9], "atoms": [{"element": "Te", "neighbours_ang": "3 Cd at 2.863, 1 Cd at 2.885", "bader_charge_e": -0.63}, {"element": "Cd", "neighbours_ang": "3 Te at 2.863, 1 Te at 2.885", "bader_charge_e": 0.63}]}, "structure_r2SCAN": {"space_group": "P6_3mc (186)", "cell_ang": [[4.637, 0.0, 0.0], [2.318, 4.016, 0.0], [0.0, 0.0, 70.207]], "atoms_ang": ["Cd 0.000 0.000 -0.008", "Te 0.000 0.000 2.877", "Cd 4.637 2.677 3.892", "Te 4.637 2.677 6.777", "Cd 2.318 1.339 7.792", "Te 2.318 1.339 10.676", "Cd 0.000 0.000 11.692", "Te 0.000 0.000 14.576", "Cd 4.637 2.677 15.594", "Te 4.637 2.677 18.483", "Cd 0.000 0.000 19.498", "Te 0.000 0.000 22.381", "Cd 2.318 1.339 23.397", "Te 2.318 1.339 26.281", "Cd 4.637 2.677 27.296", "Te 4.637 2.677 30.181", "Cd 0.000 0.000 31.196", "Te 0.000 0.000 34.081", "Cd 2.318 1.339 35.096", "Te 2.318 1.339 37.980", "Cd 4.637 2.677 38.996", "Te 4.637 2.677 41.880", "Cd 0.000 0.000 42.895", "Te 0.000 0.000 45.780", "Cd 2.318 1.339 46.795", "Te 2.318 1.339 49.679", "Cd 4.637 2.677 50.697", "Te 4.637 2.677 53.586", "Cd 2.318 1.339 54.601", "Te 2.318 1.339 57.485", "Cd 0.000 0.000 58.500", "Te 0.000 0.000 61.385", "Cd 4.637 2.677 62.400", "Te 4.637 2.677 65.284", "Cd 2.318 1.339 66.300", "Te 2.318 1.339 69.184"]}, "run_times": ["r²SCAN relaxation of the perfect crystal, in the DFT code (2 atoms): 9 s on 8 vCPUs (AMD EPYC).", "r²SCAN relaxation of a fault, with single points of it and of the perfect crystal, in the DFT code (36 atoms): 379 s on 16 vCPUs (Intel Xeon 6975P-C).", "HSE06 single points on r²SCAN's structures, in the DFT code (36 atoms): 972 s on 16 vCPUs (Intel Xeon 6975P-C).", "PBEsol search for the perfect crystal's volume, in the DFT code (2 atoms): 4 s on 8 vCPUs (AMD EPYC).", "PBEsol single points on r²SCAN's structures, in the DFT code (36 atoms): 383 s on 16 vCPUs (Intel Xeon).", "LDA search for the perfect crystal's volume, in the DFT code (2 atoms): 3 s on 8 vCPUs (AMD EPYC).", "LDA single points on r²SCAN's structures, in the DFT code (36 atoms): 144 s on 16 vCPUs (Intel Xeon 6975P-C).", "TASK single points on r²SCAN's structures, in the DFT code (36 atoms): 199 s on 16 vCPUs (AMD EPYC)."]}